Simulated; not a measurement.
{"formula": "Sr5Ti2N6", "space_group": "C2/c", "property": "effective masses", "method": {"name": "r²SCAN without spin–orbit coupling or phonons, as the bare bands' conductivity masses, averaged over each edge's carriers at 300 K", "program": "The DFT code and BoltzTraP2 26.3.1", "known_error": "In our tests against HSE06 with spin–orbit coupling, r²SCAN's mean masses were 8% off for the electrons of 12 semiconductors and 13% off for the holes of nine, which were mostly too light."}, "notes": ["A carrier's mass is the harmonic mean over directions.", "The distance to the next band is the least at one k-point, among the states within 0.1 eV of the edge.", "Coordinates of k are in the reciprocal axes of the conventional cell.", "The remaining notes are on the crystal's structure and ground state.", "The gap in r²SCAN is typically 20 to 30% too narrow, by our tests."], "caution": "Some of these results are doubtful; see the notes after them.", "structure": {"cell": {"a": 10.581, "b": 6.826, "c": 13.593, "beta": 101.83}, "sites": [["Sr", "4e", 0, 0.1426, 0.25], ["Sr", "8f", 0.0402, 0.2371, 0.0012], ["Sr", "8f", 0.1559, 0.3812, 0.7213], ["Ti", "8f", 0.224, 0.3905, 0.4285], ["N", "8f", 0.0555, 0.4847, 0.3761], ["N", "8f", 0.1479, 0.0261, 0.6444], ["N", "8f", 0.2121, 0.1044, 0.4266]], "relaxed_in": "r²SCAN", "starting_structure": "a calculated one from the Materials Project"}, "values": {"electron_mass_mₑ": 0.65, "electron_masses_by_direction_mₑ": {"along b": 0.47, "along a": 0.65, "normal to the ab plane": 1.0}, "electron_density_of_states_mass_mₑ": 0.65, "effective_density_of_conduction_states_at_300_K_per_cm3": 1.3e+19, "conduction_bottom_at": "Γ", "distance_to_the_next_conduction_band_eV": 0.23, "hole_mass_mₑ": 2.7, "hole_masses_by_direction_mₑ": {"at 23° from [101]": 2.2, "at 8° from [10−1]": 3.0, "along b": 3.1}, "hole_density_of_states_mass_mₑ": 5.4, "effective_density_of_valence_states_at_300_K_per_cm3": 3.1e+20, "valence_top_at": "zone-boundary point k = (1, 0, 0)", "distance_to_the_next_valence_band_eV": 0.0}, "ground_state": {"method": "r²SCAN", "program": "dft", "energy_above_hull_meV_per_atom": 35, "magnetic_order": "none"}, "notes_on_the_results": {"notes": ["The valence band comes within 0.02 eV of its top at Γ too.", "A check of the slopes at some points suggests that the interpolation makes the holes about 8% too heavy.", "The remaining notes are on the crystal's structure and ground state.", "The crystal lies 35 meV per atom above another structure of this formula, one built by analogy with a form of Ba₅Ti₂N₆, in space group P-1."]}, "run_times": {"this_property": ["r²SCAN single point with band energies, 6 runs (26 atoms, 24 k-points): from 13 s (bands at 39 k-points) to 50 s (bands at 320 k-points) on 16 vCPUs (AMD EPYC), summing to 3.5 min.", "r²SCAN single point with band energies (26 atoms, 24 k-points, bands at 1 k-point): 13 s on 4 vCPUs (AMD EPYC).", "BoltzTraP2, band interpolation and Boltzmann transport (26 atoms, 9 bands, 610 irreducible k-points): 16 s on 4 vCPUs (Intel Xeon).", "Together these used 58 vCPU-minutes."]}}